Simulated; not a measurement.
{"formula": "InSe", "space_group": "I4/mcm", "property": "orbital make-up of the electronic states", "method": {"name": "r²SCAN+rVV10, with Löwdin's projections of the states", "program": "our DFT code", "known_error": "In our tests on 61 crystals, our DFT code and VASP agreed within 0.05 eV on a centre and 1 point on a share nine times in ten, but another choice of orbitals often changes a share by 10 to 60% of itself, and typically moves a centre by 0.1 eV, or by 0.3 for an early metal's d and 0.7 for a metal's p."}, "notes": ["Our DFT code projects the states on free atoms' orbitals, made orthogonal by Löwdin's method, and our own script averages over energy, so counts and shares are approximate.", "A shell's centre is the mean energy of the middle 80% of its filled states, over all its element's atoms, and its marks are the means around their 10% and 90% points. Its count includes its share of the bonds, so a formally empty shell has one too.", "Energies are from the valence-band top, and states are counted down to −17 eV. A shell may have gaps between its marks, so its centre is a mean and needn't be a level. Weight in a distant band can pull a mark far out, and the centre too.", "The shares of the highest filled and the lowest empty state are means over any states that are degenerate with them. Those within 0.3 eV can differ, since a flatter band nearby can outweigh that state.", "The rest of the states lies in shells that aren't named, such as most elements' outer s, or in no orbital, as between the atoms.", "These states are calculated without spin–orbit coupling, which would split In 5p and Se 4p."], "caution": "The crystal's structure or ground state is in some doubt; see the notes after the results.", "structure": {"cell": {"a": 8.034, "c": 6.779}, "sites": [["In", "4a", 0, 0, 0.25], ["In", "4b", 0, 0.5, 0.25], ["Se", "8h", 0.1754, 0.6754, 0]], "relaxed_in": "r²SCAN+rVV10", "starting_structure": "a calculated one from the Alexandria database"}, "values": {"filled_shells": {"In 5s": {"electrons_per_atom": 1.4, "centre_eV": -4.7, "lower_mark_eV": -8.5, "upper_mark_eV": -1.4}, "In 5p": {"electrons_per_atom": 1.3, "centre_eV": null, "lower_mark_eV": null, "upper_mark_eV": -2.4}, "Se 4p": {"electrons_per_atom": 4.5, "centre_eV": -3.21, "lower_mark_eV": -6.1, "upper_mark_eV": -1.7}}, "shares_within_0.3_eV_of_the_valence_band_top_percent": {"Se 4p": 59, "In 5s": 36, "In 5p": 3, "the rest": 2}, "shares_within_0.3_eV_of_the_conduction_band_bottom_percent": {"In 5p": 77, "Se 4p": 6, "In 5s": 3, "the rest": 13}, "shares_of_the_highest_filled_state_percent": {"Se 4p": 61, "In 5s": 37, "the rest": 2}, "shares_of_the_lowest_empty_state_percent": {"In 5p": 83, "Se 4p": 2, "the rest": 15}}, "ground_state": {"method": "r²SCAN+rVV10", "program": "our DFT code", "energy_above_hull_meV_per_atom": 98, "magnetic_order": "none"}, "notes_on_the_results": {"notes": ["Part of In 5p lies far down, among the s bands, which pull its lower mark down to −13.5 eV, and can pull its centre too, which comes out at −5.75 eV, so neither is given as a value.", "The remaining notes are on the crystal's structure and ground state.", "The crystal lies 98 meV per atom above another structure of this formula, one from the Materials Project in space group R3m.", "In r²SCAN+rVV10, a gap as narrow as this crystal's is often half the real one, or less."]}, "run_times": {"this_property": ["Our DFT code, r²SCAN+rVV10 single point with density of states (8 atoms, 7×7×7 k-mesh, 11×11×11 k-mesh for the density of states): 28 s on 16 vCPUs (Intel Xeon)."]}}